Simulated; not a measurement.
{"formula": "BaNbO3", "space_group": "P6_3/mmc", "property": "Seebeck coefficient against doping and temperature", "of": {"carriers": "holes"}, "method": {"name": "Boltzmann equation at a constant relaxation time, on r²SCAN's bands with spin–orbit coupling", "program": "The DFT code and BoltzTraP2 26.3.1", "known_error": "In our tests on six undoped semimetals at 300 K, it had the wrong sign in four, and missed the measured coefficients by 9 to 177 μV/K. In later tests with the DFT code on ScAs and WSi₂, whose bands overlap by over 1 eV, it had the right signs, and missed their small coefficients by up to 7 μV/K. In our tests on 18 doped crystals with gaps under 1 eV in r²SCAN, it missed 76 measured coefficients by 24 μV/K in the median, and nine in ten by under 100. Our checks add no k-points between the lines that a note describes, so a value can occasionally be off by several times what they show, above all where many bands cross near an edge, as in a supercell."}, "notes": ["The undoped values hang on the gap, and the coefficient above all on the assumption that electrons and holes have the same relaxation time.", "Each mass is that of one parabolic band with as many holes and the same conductivity or Seebeck coefficient. Those are of the holes alone, and count the undoped crystal's own among them.", "The values without an axis are for grains of all orientations side by side.", "While one sign of carrier conducts, the coefficient depends on how the relaxation time changes with energy, and not on its length. The second set of values has scattering in proportion to the density of states, which in doped crystals missed measurements by more, nearly always falling short, and sometimes had the wrong sign.", "The highest power factor is sought among the dopings of 10¹⁷ to 10²¹ per cm³ that give the coefficient the carriers' own sign, and leave the Fermi level within 0.5 eV of the gap.", "Doping only moves the Fermi level in the static crystal's bands, which is crude at 10²¹ per cm³. Phonon drag and polarons are left out, and whether the crystal can be so doped or so heated isn't calculated."], "caution": "Some of these results are doubtful; see the notes after them.", "structure": {"cell": {"a": 5.976, "c": 9.415}, "sites": [["Ba", "2a", 0, 0, 0], ["Ba", "2c", "1/3", "2/3", 0.25], ["Nb", "4f", "1/3", "2/3", 0.6188], ["O", "6g", 0.5, 0, 0], ["O", "6h", 0.8264, 0.6528, 0.25]], "relaxed_in": "r²SCAN", "starting_structure": "a calculated one from the Open Quantum Materials Database"}, "values": {"net_doping_per_cm3": [1e+18, 1e+19, 1e+20, 1e+21], "seebeck_coefficient_microvolt_per_K": {"300 K": [96, 192, 164, 48], "600 K": [54, 70, 160, 86], "900 K": [33, 39, 86, 108]}, "seebeck_coefficient_with_scattering_by_density_of_states_microvolt_per_K": {"300 K": [54, 127, 110, 16], "600 K": [51, 60, 111, 47], "900 K": [48, 51, 75, 71]}, "seebeck_coefficient_by_axis_microvolt_per_K": {"a": {"300 K": [-201, -92, 151, 41], "600 K": [-202, -194, -59, 60], "900 K": [-209, -207, -177, 42]}, "c": {"300 K": [287, 288, 166, 49], "600 K": [231, 233, 219, 89], "900 K": [209, 209, 208, 116]}}, "conductivity_over_relaxation_time_1e18_per_ohm_m_s": {"300 K": [0.53, 0.67, 3.6, 29], "600 K": [3.1, 3.2, 4.5, 27], "900 K": [7.2, 7.3, 7.9, 25]}, "conductivity_over_relaxation_time_by_axis_1e18_per_ohm_m_s": {"a": {"300 K": [0.31, 0.25, 0.71, 5.6], "600 K": [1.9, 1.8, 1.4, 4.7], "900 K": [4.6, 4.5, 3.8, 4.2]}, "c": {"300 K": [0.96, 1.5, 9.5, 75], "600 K": [5.5, 5.9, 11, 71], "900 K": [13, 13, 16, 66]}}, "undoped_seebeck_coefficient_microvolt_per_K": {"300 K": 81, "600 K": 52, "900 K": 33}, "undoped_seebeck_coefficient_with_scattering_by_density_of_states_microvolt_per_K": {"300 K": 43, "600 K": 50, "900 K": 48}, "undoped_seebeck_coefficient_by_axis_microvolt_per_K": {"a": {"300 K": -210, "600 K": -203, "900 K": -209}, "c": {"300 K": 284, "600 K": 231, "900 K": 209}}, "undoped_conductivity_over_relaxation_time_1e18_per_ohm_m_s": {"300 K": 0.52, "600 K": 3.1, "900 K": 7.2}, "undoped_conductivity_over_relaxation_time_by_axis_1e18_per_ohm_m_s": {"a": {"300 K": 0.32, "600 K": 1.9, "900 K": 4.6}, "c": {"300 K": 0.92, "600 K": 5.5, "900 K": 13}}, "undoped_carriers_of_each_sign_per_cm3": {"300 K": 8.3e+18, "600 K": 5.6e+19, "900 K": 1.5e+20}, "fermi_level_below_the_valence_band_top_eV": {"300 K": [-0.04, -0.02, 0.04, 0.21], "600 K": [-0.04, -0.03, 0.01, 0.2], "900 K": [-0.03, -0.03, -0.01, 0.18]}, "conductivity_mass_in_electron_masses": {"300 K": [0.74, 0.75, 0.78, 0.98], "600 K": [0.86, 0.86, 0.87, 1.1], "900 K": [0.99, 0.99, 1.0, 1.2]}, "seebeck_mass_in_electron_masses": {"300 K": [1.5, 1.5, 1.5, 1.6], "600 K": [1.6, 1.6, 1.6, 1.5], "900 K": [1.5, 1.5, 1.5, 1.4]}, "highest_power_factor_over_relaxation_time_1e10_W_per_m_K2_s": {"300 K": 10, "600 K": 24, "900 K": 30}, "doping_at_that_power_factor_per_cm3": {"300 K": 2e+20, "600 K": 5e+20, "900 K": 8e+20}, "seebeck_coefficient_at_that_power_factor_microvolt_per_K": {"300 K": 126, "600 K": 131, "900 K": 121}, "gap_of_these_bands_eV": 0.07}, "ground_state": {"method": "r²SCAN", "program": "dft", "energy_above_hull_meV_per_atom": 79, "magnetic_order": "none"}, "notes_on_the_results": {"notes": ["The undoped crystal's own electrons and holes change the coefficient by 10 μV/K or more up to 10¹⁹ per cm³ at 300 K, up to 10²⁰ at 600 K and up to 10²⁰ at 900 K, and the second set's often at heavier doping and lower temperature too. Those values hang on the gap, and on giving electrons and holes the same relaxation time. r²SCAN usually makes a gap too narrow. HSE06 gives these bands a gap of 0.84 eV.", "The bands have a gap of 0.07 eV, against a gap of 0.10 eV without spin–orbit coupling. A narrow gap or an overlap can change much with the method, and these results with it.", "Within 0.3 eV of their top, the valence bands have maxima at Γ (one valley).", "The sums count the calculated bands' states within 1.2 eV of the band edges, with BoltzTraP2's limit on the Fermi function's argument (fd._FD_XMAX) set to 60. For the second set, our script finds the mean squared velocity at each energy in bins of 0.005 meV, on up to eight randomly shifted k-meshes.", "BoltzTraP2 interpolated the bands from 378 k-points that symmetry leaves distinct, and misses further points near the edges by about 1 meV. The crystal's lattice planes lie up to 9.4 Å apart, so each k-point near a band edge was put on a line of 16 across the zone, at right angles to those planes. As a check, the sums were repeated with lines of half as many, and with a Fourier series that is smoother from one line to the next, and on a coarser mesh of the interpolated bands, each time with other random shifts. That changes the given tables of Seebeck coefficients and conductivities by 4% or less, with a coefficient's size taken as at least 86 μV/K and at most 500.", "The remaining notes are on the crystal's structure and ground state.", "The crystal lies 79 meV per atom above another structure of this formula, one from the Materials Project in space group Pm-3m.", "In r²SCAN, a gap as narrow as this crystal's is often half the real one, or less."]}, "run_times": {"this_property": ["r²SCAN+SOC single point with band energies, 3 runs (20 atoms, 75 k-points): from 9 s (bands at 24 k-points) to 44 s (bands at 56 k-points) on 16 vCPUs, summing to 74 s.", "r²SCAN+SOC single point with band energies, 2 runs (20 atoms, 75 k-points): 46 s (bands at 132 k-points) and 4.6 min (bands at 131 k-points) on 16 vCPUs (Intel Xeon).", "BoltzTraP2, band interpolation and Boltzmann transport, 4 runs (20 atoms, 6 bands): from 7 s to 24 s (both of those: 378 irreducible k-points) on 4 vCPUs (AMD EPYC), summing to 50 s.", "BoltzTraP2, band interpolation and search for valleys (20 atoms, 6 bands, 121 irreducible k-points): 2 s on 4 vCPUs (Intel Xeon).", "Together these used 1.8 vCPU-hours."]}}